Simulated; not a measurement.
{"material": "amorphous Y₀.₇P₀.₃O₁.₈ on SiGe", "family": "amorphous insulators on silicon, germanium and other cubic channels", "design": {"channel": "SiGe", "host": "Y", "guest": "P", "share": 0.3, "nitrogen": 0}, "what": "one periodic stack of amorphous Y₀.₇P₀.₃O₁.₈ and SiGe(001), with two interfaces", "formula": "Y28Ge44O88P12Si44", "method": "A stack is periodic, with two abrupt interfaces on SiGe(001), and has no native oxide, interlayer, hydrogen or fixed charge. The insulator has just enough extra anions to take the electrons of the faces' cut bonds. The channel is an unstrained, ordered cell of eight atoms, and not a random alloy. The insulator was melted and quenched between the faces by the learned potential PET-MAD, with every mass set to 25 u, under restraints that keep the channel whole, its back bonds free of anions, the anions apart and the film unpolarised. Then r²SCAN relaxed it for up to about eight steps at one k-point, with the channel's inner planes held, and lined up the two sides by the potentials at their atoms. The insulator's edges are medians over 6 cells of the glass alone, which PET-MAD quenched and r²SCAN relaxed. They are from PBE0 with 1/ε∞ of exact exchange, in one snapshot of PET-MAD's zero-point and 300 K vibrations. The channel's edges are HSE06's at r²SCAN's lattice, with the valence edge raised as spin–orbit coupling raises r²SCAN's. The code is our DFT code, but for the channel's lattice and spin–orbit shift and the glass's ε∞, which are VASP's.", "check_against_measurements": {"summary": "This method failed its check, against internal photoemission from one group on 12 channels and photoemission from seven groups on silicon. Between channels, a change in the insulator's conduction edge over the channel's valence edge was 0.68 eV off (root mean square), where 0.5 was allowed and predicting no change gives 0.70. A change of insulator was 0.69 eV off for electrons, against 0.64, and 0.87 for holes, against 0.92. Without silica, both were about twice as far off as predicting no change. Against internal photoemission, the conduction edges of insulators other than silica lay 0.5 eV too low on silicon, on average, and 0.5 eV too high on germanium. Barriers for holes were 0.7 eV too high on average, and Al₂O₃'s and HfO₂'s on silicon 0.9 to 2.3 eV too high. Nine of the alloy channels weren't compared, SiGe among them. The channel's gap, which the barrier for electrons subtracts, is unchecked, as are the density, the permittivity and the bonds.", "properties": {}}, "caveats": ["The potential feels no long-range field, and it sets where the ions near the interface end up, and so the interface's dipole. Melting eight pairs again in r²SCAN moved their mean barriers by up to 0.7 eV, and the standard errors leave that out.", "A stack has a gap if r²SCAN gives it over 0.3 eV at its one k-point. The others are averaged in, and the mean is unsound if they are the majority.", "By our own rule, a cell is partly crystallised if its cations' strongest Bragg peak is over half a perfect crystal's. Glassy ones have 0.15 to 0.4 of it, and some lie between.", "The hybrid's gaps of these glasses can miss those of real films by about 2 eV either way. Silica's is 9.9 eV against a measured 8.9 (Afanas'ev and Stesmans, 2000)."], "this_stack": {"electron_barrier_ev": 3.204, "hole_barrier_ev": 2.974, "r2scan_gap_at_one_k_point_ev": 0.601}, "mean_of_all_stacks": {"electron_barrier_ev": 2.742, "hole_barrier_ev": 3.435, "percent_with_a_gap": 100.0}, "partly_crystallised": false, "strongest_bragg_peak_of_the_cations": 0.19, "mean_atom_of_the_channel_faces": {"bonds_to_insulator_anions": 1.938, "bonds_to_insulator_cations": 0.0, "bonds_along_the_face": 0.0, "share_with_under_four_bonds": 0.062}, "largest_force_left_ev_angstrom": 0.091, "quench_ps": 13.8, "structure_from_learned_potential": {"lattice_angstrom": [[11.106, 0.0, 0.0], [0.0, 11.106, 0.0], [0.0, 0.0, 30.472]], "sites_fractional": [["Si", 0.0191, 0.0239, 0.46], ["Ge", 0.2244, 0.2543, 0.4588], ["Si", 0.9739, 0.4864, 0.4628], ["Ge", 0.2703, 0.7766, 0.4558], ["Si", 0.4761, 0.9875, 0.4584], ["Ge", 0.757, 0.2703, 0.4482], ["Si", 0.5237, 0.5046, 0.4572], ["Ge", 0.7072, 0.7376, 0.4594], ["Si", 0.11, 0.388, 0.412], ["Ge", 0.3757, 0.1317, 0.4133], ["Si", 0.1223, 0.8849, 0.4122], ["Ge", 0.3832, 0.6232, 0.4139], ["Si", 0.621, 0.3851, 0.4043], ["Ge", 0.8797, 0.1202, 0.4109], ["Si", 0.6062, 0.8763, 0.4104], ["Ge", 0.8764, 0.6362, 0.417], ["Si", 0.0025, 0.25, 0.3653], ["Ge", 0.2471, 0.0063, 0.3655], ["Si", 0.0031, 0.7529, 0.3677], ["Ge", 0.2473, 0.5041, 0.3672], ["Si", 0.5012, 0.2501, 0.3646], ["Ge", 0.744, 0.9973, 0.3664], ["Si", 0.498, 0.7467, 0.3642], ["Ge", 0.7557, 0.5106, 0.3647], ["Si", 0.1223, 0.125, 0.3189], ["Ge", 0.3778, 0.375, 0.3189], ["Si", 0.1223, 0.625, 0.3189], ["Ge", 0.3778, 0.875, 0.3189], ["Si", 0.6223, 0.125, 0.3189], ["Ge", 0.8778, 0.375, 0.3189], ["Si", 0.6223, 0.625, 0.3189], ["Ge", 0.8778, 0.875, 0.3189], ["Si", 0.0027, 0.0, 0.2733], ["Ge", 0.2472, 0.25, 0.2733], ["Si", 0.0027, 0.5, 0.2733], ["Ge", 0.2472, 0.75, 0.2733], ["Si", 0.5027, 0.0, 0.2733], ["Ge", 0.7472, 0.25, 0.2733], ["Si", 0.5027, 0.5, 0.2733], ["Ge", 0.7472, 0.75, 0.2733], ["Si", 0.1223, 0.375, 0.2278], ["Ge", 0.3778, 0.125, 0.2278], ["Si", 0.1223, 0.875, 0.2278], ["Ge", 0.3778, 0.625, 0.2278], ["Si", 0.6223, 0.375, 0.2278], ["Ge", 0.8778, 0.125, 0.2278], ["Si", 0.6223, 0.875, 0.2278], ["Ge", 0.8778, 0.625, 0.2278], ["Si", 0.0027, 0.25, 0.1822], ["Ge", 0.2472, 0.0, 0.1822], ["Si", 0.0027, 0.75, 0.1822], ["Ge", 0.2472, 0.5, 0.1822], ["Si", 0.5027, 0.25, 0.1822], ["Ge", 0.7472, 0.0, 0.1822], ["Si", 0.5027, 0.75, 0.1822], ["Ge", 0.7472, 0.5, 0.1822], ["Si", 0.1223, 0.125, 0.1367], ["Ge", 0.3778, 0.375, 0.1367], ["Si", 0.1223, 0.625, 0.1367], ["Ge", 0.3778, 0.875, 0.1367], ["Si", 0.6223, 0.125, 0.1367], ["Ge", 0.8778, 0.375, 0.1367], ["Si", 0.6223, 0.625, 0.1367], ["Ge", 0.8778, 0.875, 0.1367], ["Si", 0.0081, 0.9944, 0.0922], ["Ge", 0.2458, 0.2511, 0.0914], ["Si", 0.0073, 0.4955, 0.0893], ["Ge", 0.2504, 0.7466, 0.0883], ["Si", 0.505, 0.9982, 0.0909], ["Ge", 0.75, 0.2468, 0.0892], ["Si", 0.5068, 0.4966, 0.0889], ["Ge", 0.7532, 0.7439, 0.0942], ["Si", 0.1211, 0.3661, 0.0416], ["Ge", 0.381, 0.1301, 0.048], ["Si", 0.1193, 0.8696, 0.0434], ["Ge", 0.3869, 0.6257, 0.0416], ["Si", 0.6249, 0.3683, 0.0412], ["Ge", 0.8868, 0.1175, 0.0477], ["Si", 0.6289, 0.8643, 0.0502], ["Ge", 0.8862, 0.6298, 0.0473], ["Si", 0.0145, 0.2163, 0.9969], ["Ge", 0.2378, 0.0184, 0.0037], ["Si", 0.9755, 0.7696, 0.9968], ["Ge", 0.2652, 0.484, 0.9966], ["Si", 0.4753, 0.2634, 0.9968], ["Ge", 0.7663, 0.9767, 0.0047], ["Si", 0.5395, 0.7329, 0.9996], ["Ge", 0.7474, 0.5185, 0.0005], ["Y", 0.6671, 0.1651, 0.6317], ["O", 0.2068, 0.2996, 0.5192], ["P", 0.8877, 0.6674, 0.5918], ["O", 0.7899, 0.6626, 0.8784], ["O", 0.3079, 0.5882, 0.7611], ["O", 0.3788, 0.3299, 0.5736], ["O", 0.9979, 0.6157, 0.6165], ["O", 0.054, 0.3749, 0.6938], ["O", 0.4256, 0.8144, 0.7577], ["Y", 0.967, 0.562, 0.6884], ["O", 0.3849, 0.084, 0.8725], ["O", 0.1963, 0.0742, 0.808], ["O", 0.6384, 0.314, 0.6835], ["P", 0.7465, 0.0541, 0.8502], ["O", 0.5037, 0.1089, 0.672], ["O", 0.3827, 0.7546, 0.6736], ["P", 0.4007, 0.7119, 0.8799], ["Y", 0.5376, 0.2543, 0.5341], ["Y", 0.8241, 0.7737, 0.8252], ["O", 0.0964, 0.4682, 0.7862], ["O", 0.5185, 0.4421, 0.752], ["P", 0.2477, 0.3622, 0.5642], ["O", 0.514, 0.1191, 0.5865], ["O", 0.6184, 0.3573, 0.9031], ["O", 0.9832, 0.9035, 0.8126], ["O", 0.3812, 0.8873, 0.4802], ["Y", 0.2239, 0.5834, 0.8267], ["O", 0.9982, 0.5056, 0.5136], ["O", 0.5212, 0.058, 0.5016], ["Y", 0.3834, 0.9641, 0.8061], ["O", 0.7305, 0.9186, 0.8592], ["O", 0.0279, 0.7125, 0.8495], ["O", 0.1193, 0.1303, 0.4733], ["O", 0.0605, 0.1015, 0.7447], ["Y", 0.8334, 0.9005, 0.5522], ["O", 0.9194, 0.4777, 0.8377], ["O", 0.8668, 0.3825, 0.4663], ["Y", 0.7477, 0.2238, 0.9273], ["O", 0.1891, 0.7973, 0.8035], ["O", 0.7833, 0.0751, 0.8026], ["P", 0.0874, 0.8348, 0.8356], ["O", 0.3099, 0.9943, 0.9531], ["O", 0.6904, 0.8679, 0.6999], ["O", 0.4958, 0.3052, 0.8136], ["Y", 0.9902, 0.2625, 0.6419], ["Y", 0.5011, 0.6377, 0.7697], ["O", 0.1194, 0.1206, 0.9788], ["O", 0.8444, 0.4195, 0.6588], ["O", 0.6336, 0.6284, 0.9813], ["O", 0.0797, 0.8832, 0.6739], ["O", 0.1751, 0.2869, 0.5989], ["Y", 0.423, 0.9536, 0.5596], ["Y", 0.8737, 0.9475, 0.6664], ["P", 0.9611, 0.4377, 0.7927], ["Y", 0.352, 0.1791, 0.6276], ["O", 0.2586, 0.277, 0.9171], ["Y", 0.9531, 0.575, 0.9046], ["O", 0.8321, 0.7749, 0.6169], ["O", 0.475, 0.4086, 0.4916], ["O", 0.9235, 0.2583, 0.9597], ["P", 0.1941, 0.0949, 0.7565], ["O", 0.2697, 0.9887, 0.6463], ["O", 0.8546, 0.112, 0.8767], ["P", 0.5859, 0.394, 0.7935], ["O", 0.201, 0.7287, 0.5026], ["O", 0.512, 0.6224, 0.6255], ["O", 0.6655, 0.3341, 0.587], ["P", 0.4385, 0.7377, 0.6264], ["O", 0.802, 0.4878, 0.9466], ["O", 0.9715, 0.9933, 0.5095], ["O", 0.3546, 0.3236, 0.6786], ["O", 0.0602, 0.0668, 0.6271], ["P", 0.1818, 0.3431, 0.8819], ["Y", 0.0988, 0.1257, 0.551], ["Y", 0.4511, 0.2708, 0.8814], ["O", 0.717, 0.2501, 0.5039], ["O", 0.6924, 0.3202, 0.7781], ["Y", 0.2258, 0.4261, 0.72], ["O", 0.1485, 0.6071, 0.6978], ["Y", 0.8115, 0.3121, 0.7212], ["O", 0.4208, 0.6481, 0.8346], ["O", 0.5079, 0.8382, 0.9668], ["O", 0.6995, 0.0461, 0.9589], ["Y", 0.4876, 0.9323, 0.7015], ["O", 0.9403, 0.7255, 0.5498], ["O", 0.0203, 0.6884, 0.9574], ["O", 0.8754, 0.8699, 0.9833], ["O", 0.3886, 0.378, 0.988], ["O", 0.8883, 0.497, 0.7548], ["O", 0.6184, 0.6058, 0.4757], ["O", 0.9458, 0.2527, 0.5718], ["O", 0.7947, 0.5667, 0.5837], ["Y", 0.1523, 0.6808, 0.5658], ["O", 0.5115, 0.8569, 0.6202], ["Y", 0.9842, 0.1251, 0.8138], ["O", 0.6156, 0.505, 0.8217], ["Y", 0.5081, 0.9889, 0.9238], ["O", 0.7141, 0.8224, 0.5075], ["O", 0.0981, 0.2415, 0.8646], ["Y", 0.2063, 0.079, 0.9008], ["O", 0.6998, 0.7398, 0.7684], ["O", 0.1243, 0.8774, 0.5928], ["O", 0.2208, 0.4932, 0.5657], ["O", 0.6839, 0.6332, 0.6975], ["O", 0.1134, 0.4531, 0.8983], ["P", 0.7374, 0.7456, 0.7188], ["Y", 0.2374, 0.7604, 0.7254], ["O", 0.4373, 0.8454, 0.8727], ["Y", 0.4801, 0.2371, 0.7265], ["O", 0.9421, 0.3008, 0.7853], ["Y", 0.6456, 0.5472, 0.8986], ["O", 0.4805, 0.6458, 0.9126], ["O", 0.2793, 0.0755, 0.563], ["O", 0.8755, 0.7528, 0.7139], ["O", 0.4913, 0.0554, 0.7599], ["O", 0.5065, 0.1901, 0.9524], ["O", 0.2594, 0.9816, 0.7389], ["O", 0.7841, 0.0117, 0.608], ["O", 0.2789, 0.39, 0.8494], ["O", 0.2631, 0.2111, 0.7461], ["P", 0.1407, 0.9501, 0.6353], ["O", 0.13, 0.9119, 0.8737], ["Y", 0.6573, 0.4788, 0.6398], ["Y", 0.8352, 0.3848, 0.5439], ["O", 0.634, 0.116, 0.8709], ["O", 0.2677, 0.6912, 0.8888], ["O", 0.3409, 0.7442, 0.5901], ["O", 0.8476, 0.1505, 0.6788]]}, "structure_after_r2scan": {"lattice_angstrom": [[11.106, 0.0, 0.0], [0.0, 11.106, 0.0], [0.0, 0.0, 30.472]], "sites_fractional": [["Si", 0.0201, 0.0213, 0.4572], ["Ge", 0.2246, 0.2498, 0.4562], ["Si", 0.9749, 0.4833, 0.4611], ["Ge", 0.2693, 0.7745, 0.4536], ["Si", 0.4756, 0.9837, 0.4562], ["Ge", 0.7585, 0.2689, 0.4464], ["Si", 0.5261, 0.5011, 0.4555], ["Ge", 0.7071, 0.7352, 0.4581], ["Si", 0.1117, 0.3856, 0.4113], ["Ge", 0.3773, 0.1319, 0.4127], ["Si", 0.1236, 0.882, 0.4109], ["Ge", 0.3829, 0.6215, 0.4139], ["Si", 0.6229, 0.3824, 0.4031], ["Ge", 0.8787, 0.1191, 0.4101], ["Si", 0.6075, 0.8727, 0.4095], ["Ge", 0.8782, 0.637, 0.4175], ["Si", 0.0019, 0.2492, 0.3647], ["Ge", 0.2473, 0.0062, 0.3649], ["Si", 0.0021, 0.7521, 0.3667], ["Ge", 0.248, 0.5027, 0.3663], ["Si", 0.5012, 0.2504, 0.3637], ["Ge", 0.7434, 0.9956, 0.3655], ["Si", 0.4969, 0.7452, 0.3637], ["Ge", 0.7573, 0.5107, 0.3644], ["Si", 0.1223, 0.125, 0.3189], ["Ge", 0.3778, 0.375, 0.3189], ["Si", 0.1223, 0.625, 0.3189], ["Ge", 0.3778, 0.875, 0.3189], ["Si", 0.6223, 0.125, 0.3189], ["Ge", 0.8778, 0.375, 0.3189], ["Si", 0.6223, 0.625, 0.3189], ["Ge", 0.8778, 0.875, 0.3189], ["Si", 0.0027, 0.0, 0.2733], ["Ge", 0.2472, 0.25, 0.2733], ["Si", 0.0027, 0.5, 0.2733], ["Ge", 0.2472, 0.75, 0.2733], ["Si", 0.5027, 0.0, 0.2733], ["Ge", 0.7472, 0.25, 0.2733], ["Si", 0.5027, 0.5, 0.2733], ["Ge", 0.7472, 0.75, 0.2733], ["Si", 0.1223, 0.375, 0.2278], ["Ge", 0.3778, 0.125, 0.2278], ["Si", 0.1223, 0.875, 0.2278], ["Ge", 0.3778, 0.625, 0.2278], ["Si", 0.6223, 0.375, 0.2278], ["Ge", 0.8778, 0.125, 0.2278], ["Si", 0.6223, 0.875, 0.2278], ["Ge", 0.8778, 0.625, 0.2278], ["Si", 0.0027, 0.25, 0.1822], ["Ge", 0.2472, 0.0, 0.1822], ["Si", 0.0027, 0.75, 0.1822], ["Ge", 0.2472, 0.5, 0.1822], ["Si", 0.5027, 0.25, 0.1822], ["Ge", 0.7472, 0.0, 0.1822], ["Si", 0.5027, 0.75, 0.1822], ["Ge", 0.7472, 0.5, 0.1822], ["Si", 0.1223, 0.125, 0.1367], ["Ge", 0.3778, 0.375, 0.1367], ["Si", 0.1223, 0.625, 0.1367], ["Ge", 0.3778, 0.875, 0.1367], ["Si", 0.6223, 0.125, 0.1367], ["Ge", 0.8778, 0.375, 0.1367], ["Si", 0.6223, 0.625, 0.1367], ["Ge", 0.8778, 0.875, 0.1367], ["Si", 0.0069, 0.9944, 0.0915], ["Ge", 0.2474, 0.2493, 0.091], ["Si", 0.0044, 0.4972, 0.0896], ["Ge", 0.248, 0.7491, 0.0888], ["Si", 0.5045, 0.9981, 0.0909], ["Ge", 0.7494, 0.2472, 0.0891], ["Si", 0.5075, 0.4951, 0.0887], ["Ge", 0.7529, 0.7443, 0.0941], ["Si", 0.1095, 0.3593, 0.0416], ["Ge", 0.3807, 0.1271, 0.0461], ["Si", 0.1175, 0.8688, 0.042], ["Ge", 0.3906, 0.6347, 0.0425], ["Si", 0.6255, 0.3671, 0.0394], ["Ge", 0.8825, 0.1156, 0.0466], ["Si", 0.6292, 0.8657, 0.0499], ["Ge", 0.8836, 0.6288, 0.0463], ["Si", 0.0088, 0.2096, 0.9943], ["Ge", 0.2353, 0.0167, 0.0023], ["Si", 0.9735, 0.7674, 0.996], ["Ge", 0.2795, 0.4665, 0.0133], ["Si", 0.4763, 0.2603, 0.9954], ["Ge", 0.765, 0.9731, 0.0029], ["Si", 0.5434, 0.7356, 0.9986], ["Ge", 0.7463, 0.5178, 0.999], ["Y", 0.6691, 0.1584, 0.6298], ["O", 0.2121, 0.2948, 0.5161], ["P", 0.89, 0.6608, 0.5888], ["O", 0.7898, 0.6587, 0.8755], ["O", 0.3041, 0.584, 0.7588], ["O", 0.3823, 0.3228, 0.5713], ["O", 0.9998, 0.6052, 0.6125], ["O", 0.0552, 0.3713, 0.6907], ["O", 0.4238, 0.8101, 0.7552], ["Y", 0.9644, 0.5555, 0.6849], ["O", 0.382, 0.0805, 0.8704], ["O", 0.1956, 0.0705, 0.8044], ["O", 0.6389, 0.3073, 0.6812], ["P", 0.7459, 0.046, 0.8457], ["O", 0.5037, 0.1033, 0.6699], ["O", 0.3831, 0.7479, 0.6712], ["P", 0.3981, 0.7076, 0.8784], ["Y", 0.5405, 0.2475, 0.5319], ["Y", 0.8251, 0.7593, 0.8198], ["O", 0.0943, 0.4663, 0.7832], ["O", 0.521, 0.4404, 0.7484], ["P", 0.2516, 0.3563, 0.5615], ["O", 0.5163, 0.112, 0.5846], ["O", 0.6199, 0.3502, 0.899], ["O", 0.9801, 0.8966, 0.8086], ["O", 0.3794, 0.8848, 0.4776], ["Y", 0.2189, 0.5806, 0.8249], ["O", 0.0016, 0.4987, 0.512], ["O", 0.5232, 0.052, 0.4995], ["Y", 0.38, 0.9583, 0.8035], ["O", 0.731, 0.9093, 0.8508], ["O", 0.0302, 0.7085, 0.8467], ["O", 0.1207, 0.1265, 0.4708], ["O", 0.0584, 0.0958, 0.7415], ["Y", 0.8377, 0.8956, 0.5505], ["O", 0.9162, 0.4797, 0.834], ["O", 0.8638, 0.3846, 0.4641], ["Y", 0.7449, 0.2132, 0.9237], ["O", 0.1896, 0.7968, 0.8012], ["O", 0.7822, 0.0771, 0.7988], ["P", 0.0855, 0.8326, 0.8326], ["O", 0.3072, 0.9925, 0.9516], ["O", 0.6905, 0.8572, 0.6962], ["O", 0.4939, 0.3012, 0.8092], ["Y", 0.9913, 0.2564, 0.6396], ["Y", 0.495, 0.6333, 0.7685], ["O", 0.1169, 0.1182, 0.9768], ["O", 0.8464, 0.4081, 0.6551], ["O", 0.6323, 0.628, 0.9805], ["O", 0.0831, 0.8768, 0.6706], ["O", 0.1776, 0.2816, 0.5957], ["Y", 0.4244, 0.9481, 0.5575], ["Y", 0.878, 0.9435, 0.6649], ["P", 0.9596, 0.4352, 0.7899], ["Y", 0.3542, 0.1734, 0.6253], ["O", 0.2579, 0.275, 0.9139], ["Y", 0.9523, 0.5745, 0.9028], ["O", 0.8398, 0.7689, 0.615], ["O", 0.479, 0.4034, 0.4897], ["O", 0.9206, 0.2521, 0.9562], ["P", 0.1925, 0.0893, 0.753], ["O", 0.2724, 0.9819, 0.6423], ["O", 0.8534, 0.1001, 0.8736], ["P", 0.5852, 0.3915, 0.7905], ["O", 0.1987, 0.7239, 0.5], ["O", 0.5133, 0.6164, 0.6233], ["O", 0.6677, 0.3266, 0.5846], ["P", 0.4396, 0.7316, 0.6241], ["O", 0.8011, 0.4893, 0.9451], ["O", 0.9732, 0.9887, 0.5065], ["O", 0.3553, 0.3188, 0.6758], ["O", 0.063, 0.0603, 0.6241], ["P", 0.1808, 0.3395, 0.8785], ["Y", 0.1008, 0.121, 0.5485], ["Y", 0.4502, 0.2667, 0.8773], ["O", 0.72, 0.2452, 0.5019], ["O", 0.6943, 0.3205, 0.7766], ["Y", 0.2259, 0.4245, 0.7167], ["O", 0.1459, 0.6041, 0.6946], ["Y", 0.811, 0.3054, 0.7189], ["O", 0.4141, 0.6473, 0.8323], ["O", 0.5026, 0.8323, 0.964], ["O", 0.6952, 0.0391, 0.9569], ["Y", 0.4884, 0.9266, 0.6995], ["O", 0.9406, 0.7185, 0.5465], ["O", 0.0175, 0.6867, 0.9561], ["O", 0.8732, 0.8668, 0.9814], ["O", 0.3836, 0.3734, 0.9854], ["O", 0.8874, 0.4919, 0.7512], ["O", 0.6215, 0.6017, 0.474], ["O", 0.9485, 0.2465, 0.5691], ["O", 0.7944, 0.5624, 0.5811], ["Y", 0.1541, 0.6735, 0.563], ["O", 0.5123, 0.8506, 0.6179], ["Y", 0.9839, 0.1212, 0.8111], ["O", 0.6092, 0.502, 0.8198], ["Y", 0.5031, 0.9852, 0.9222], ["O", 0.7145, 0.8198, 0.5063], ["O", 0.0968, 0.2372, 0.8618], ["Y", 0.2042, 0.0765, 0.8991], ["O", 0.6959, 0.7238, 0.7631], ["O", 0.1256, 0.8711, 0.5894], ["O", 0.2268, 0.4877, 0.5628], ["O", 0.7083, 0.6235, 0.6896], ["O", 0.1121, 0.4508, 0.8937], ["P", 0.7428, 0.7372, 0.7148], ["Y", 0.2351, 0.7561, 0.7223], ["O", 0.4347, 0.8413, 0.8715], ["Y", 0.4781, 0.2323, 0.7242], ["O", 0.9419, 0.2978, 0.7835], ["Y", 0.6468, 0.5414, 0.8962], ["O", 0.4811, 0.6392, 0.9092], ["O", 0.2822, 0.071, 0.5595], ["O", 0.8809, 0.7541, 0.7144], ["O", 0.4883, 0.0504, 0.7578], ["O", 0.5059, 0.1902, 0.9502], ["O", 0.2571, 0.9758, 0.7353], ["O", 0.7876, 0.0051, 0.6063], ["O", 0.2772, 0.3848, 0.8455], ["O", 0.2611, 0.205, 0.742], ["P", 0.143, 0.9434, 0.6318], ["O", 0.1251, 0.9128, 0.8702], ["Y", 0.6589, 0.4715, 0.6373], ["Y", 0.837, 0.3791, 0.5424], ["O", 0.6331, 0.1045, 0.8678], ["O", 0.2658, 0.6867, 0.888], ["O", 0.3431, 0.7377, 0.5874], ["O", 0.8486, 0.1442, 0.6766]]}, "definitions": "The barrier for holes is the channel's valence edge less the insulator's, and that for electrons is the insulator's conduction edge less the channel's. By our own rule, the glass's valence edge passes over one filled level for every 20 anions, which in oxides usually puts it 0.2 to 0.7 eV under the highest, and with nitrogen can put it further. Its conduction edge passes over up to as many empty levels that are spread over fewer than ten atoms.", "run_times": ["r²SCAN and HSE06 on the channel's crystal in our DFT code (8 atoms): 40 s on 16 vCPUs (AMD EPYC).", "melt, quench and vibrations of the glass with PET-MAD, 6 runs (101 atoms): 1,452 to 2,289 s each on 4 vCPUs (AMD EPYC).", "r²SCAN relaxation of the glass in our DFT code, 6 runs (101 atoms): 129 to 437 s each on 16 vCPUs (AMD EPYC).", "levels of the glass in our DFT code, once with HSE06 and twice with dielectric-dependent PBE0, 6 runs (101 atoms): 184 to 382 s each on 16 vCPUs (AMD EPYC).", "melt and quench of the insulator on the channel with PET-MAD, 10 runs (216 atoms): 576 to 1,354 s each on 16 vCPUs (AMD EPYC, Intel Xeon).", "r²SCAN relaxation of the stack in our DFT code, 10 runs (216 atoms): 161 to 466 s each on 16 vCPUs (AMD EPYC, Intel Xeon)."]}